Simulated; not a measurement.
{"formula": "CeO2", "space_group": "Fm-3m", "property": "surface energy and band edges", "of": {"face": "(1 1 1)", "termination": "O, with Ce at 0.79 Å beneath it as cut"}, "method": {"name": "r²SCAN on a slab, with HSE06 for the band edges that are marked so", "program": "dft", "known_error": "In our tests on ten faces, ionisation energies were on average 0.4 eV off in HSE06 and 0.8 in r²SCAN, and up to 1.1 and 1.7 too low (MgO), and seven faces' affinities 0.3 and 0.4 eV off on average, and up to 0.9 and 1.2; the surface energy is untested."}, "notes": ["The cut breaks 15.6 Ce–O (2.35 Å) bonds per nm², for the two new faces together.", "The slab is bare and stoichiometric. A learned potential (PET-OMat) chose its cut and starting positions, from which r²SCAN relaxed it, with its middle held. A reconstruction may have been missed.", "The remaining notes are on the crystal's structure and ground state.", "The gap in r²SCAN is typically 20 to 30% too narrow, by our tests."], "values": {"surface_energy_J_per_m2": 0.86, "ionisation_energy_eV": 6.64, "electron_affinity_eV": 4.44, "ionisation_energy_hse06_eV": 7.34, "electron_affinity_hse06_eV": 3.81, "gap_at_face_eV": 2.2, "tensile_surface_stress_averaged_over_directions_N_per_m": 3.6, "outer_atoms_move_out_from_slab_middle_A": {"O": -0.05}}, "measured": ["Measured on CeO2 (Fm-3m): electron affinity 4 eV (from conduction band minimum versus vacuum).", "Measured on CeO2 (Fm-3m): ionisation energy 7.7 eV (film, (111) face, photoelectron spectroscopy).", "Measured on CeO2 (Fm-3m): ionisation energy 7.55 eV (film, (111) face, photoelectron spectroscopy).", "Measured on CeO2 (Fm-3m): mean surface energy 0.86 J/m² (surface enthalpy, hydrated surface, averaged over facets, calorimetry on nanoparticles).", "Measured on CeO2 (Fm-3m): mean surface energy 1.16 J/m² (surface enthalpy, anhydrous surface, averaged over facets, calorimetry on nanoparticles)."], "structure": {"cell": {"a": 5.438}, "sites": [["Ce", "4a", 0, 0, 0], ["O", "8c", 0.25, 0.25, 0.25]], "relaxed_in": "r²SCAN", "starting_structure": "a measured one from the Crystallography Open Database", "slab": {"atoms": 21, "thickness_A": 22.0, "surface_cell": {"a": 3.84, "b": 3.84, "gamma": 120.0}}}, "ground_state": {"method": "r²SCAN", "program": "dft", "energy_above_hull_meV_per_atom": 0, "magnetic_order": "none"}, "run_times": {"this_property": ["The learned potential PET-OMat, first guess at the structure, which DFT may not use (3 atoms): 9 s on 4 vCPUs (AMD EPYC).", "The learned potential PET-OMat, screening and relaxations of candidate slabs, 3 runs (at most 128 atoms): from 30 s (1 face) to 53 s (7 faces) on 16 vCPUs, summing to 1.9 min.", "r²SCAN relaxation in a fixed cell (15 atoms, 25 k-points, cell with vacuum, 3 steps): 16 s on 4 vCPUs (AMD EPYC).", "r²SCAN relaxation in a fixed cell, 7 runs (cell with vacuum): from 8 s (21 atoms, 25 k-points, 2 steps) to 7.9 min (66 atoms, 10 k-points, 6 steps) on 16 vCPUs, summing to 14 min.", "r²SCAN single point, 13 runs: from 3 s (3 atoms, 288 k-points) to 2.3 min (48 atoms, 8 k-points, cell with vacuum) on 4 vCPUs (AMD EPYC), summing to 8.2 min.", "r²SCAN single point, 3 runs (cell with vacuum): from 1.8 min (48 atoms, 12 k-points) to 3.6 min (66 atoms, 12 k-points) on 16 vCPUs, summing to 7.8 min.", "r²SCAN single point with band energies, 2 runs: 1 s (3 atoms, 6×6×6 k-mesh, bands at 1 k-point) and 22 s (21 atoms, 36 k-points, bands at 16 k-points, cell with vacuum) on 4 vCPUs (AMD EPYC).", "r²SCAN single point with band energies, 3 runs (cell with vacuum): from 53 s (33 atoms, 24 k-points, bands at 33 k-points) to 5.5 min (66 atoms, 12 k-points, bands at 21 k-points) on 16 vCPUs, summing to 8.4 min.", "HSE06 single point with band energies (3 atoms, 6×6×6 k-mesh, bands at 4 k-points): 8 s on 16 vCPUs (Intel Xeon).", "HSE06 single point, 4 runs (cell with vacuum): from 31 s (15 atoms, 16 k-points) to 29 min (48 atoms, 8 k-points) on 16 vCPUs, summing to 41 min.", "Together these used 20 vCPU-hours.", "These runs were for 4 cuts of its faces together."]}}